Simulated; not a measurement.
{"material": "amorphous As₃₁Sb₂₆S₂₅Se₁₈", "family": "infrared chalcogenide glasses", "design": {"base": "S", "second": "As", "second_percent": 31, "third": "Se", "third_percent": 18, "fourth": "Sb", "fourth_percent": 26}, "nominal_atomic_percent": {"As": 31.0, "S": 25.0, "Sb": 26.0, "Se": 18.0}, "method": "One cell of this glass, which learned potentials quenched from the melt and DFT then relaxed. One cell's values scatter about the glass's. The melts were cooled under a load, which was chosen to bring six trial glasses near their measured densities. So fast a quench leaves more disorder than a real glass has, and the composition may really crystallise or unmix. VASP then calculated the cells in r²SCAN+rVV10 at one k-point, without spin. A cell counts as relaxed if no force is over 0.15 eV/Å. A learned potential proposes how the ions follow a strain or a field, and directions in which it slides are pinned. That can leave one cell's modulus a fifth too high. The moduli are Voigt's averages, an upper bound. Neighbours are counted within 0.4 Å of the sum of their covalent radii but not across four-membered rings, and their means are over the atoms. The mean bond length averages each kind of bond's median. The formation energy is from the elements' crystals and molecules, whose runs had their own cutoff and k-meshes, with no correction. The electrons' responses are plain r²SCAN's. The spectrum is of independent electrons on a finer mesh, with the empty bands raised by HSE06's shift. Tauc's line is fitted where α is 100,000 to 400,000 per cm. The index is at 1550 nm, from that spectrum alone. The index leaves out the defects' absorption, below the Tauc gap or under 0.25 eV in r²SCAN. A nearly gapless cell's index can be a fifth from the others'.", "check_against_measurements": {"summary": "Against measurements on chalcogenide films and glasses, this method's mean error, and its root-mean-square error in a change, were: density 3% low and 4% (32 cases, and 1 with no value); Young's modulus 14% low and 20% (32 cases); index 7% high and 11% (18 cases); dielectric constant κ 4% high and 24% (8 cases, and 2 with no value); Tauc gap 22% low and 29% (27 cases). Over amorphous materials of all sorts, they were 1% high and 2% for 50 bond lengths, and 1% high and 13% for 53 coordination numbers. Between like materials the Tauc gap did no better than predicting no change. There were too few cases to judge dielectric constant κ. No formation energy or thermal conductivity was compared.", "properties": {"density": {"bar": "met", "least_change_taken_as_resolved": "10%"}, "Young's modulus": {"bar": "missed, with an error in a change of 20%, against a bar of 13% and 44% for predicting no change", "least_change_taken_as_resolved": "22%"}, "refractive index": {"bar": "missed, with an error in a change of 11%, against a bar of 3.5% and 22% for predicting no change", "least_change_taken_as_resolved": "13%"}, "mean bond length": {"bar": "missed, with an error in a change of 2.7% among films, against a bar of 2% and 22% for predicting no change", "least_change_taken_as_resolved": "4%"}, "mean coordination number": {"bar": "missed, with an error in a change of 13% (15% among films), against a bar of 10% and 69% for predicting no change", "least_change_taken_as_resolved": "17%"}}, "failed": {"Tauc gap, between like materials": "an error in a change of 29%, against a bar of 9% and 24% for predicting no change"}}, "atoms_in_the_cell": {"As": 30, "S": 25, "Sb": 26, "Se": 18}, "density_g_per_cm3": 4.619, "youngs_modulus_gpa": 24.221, "mean_coordination": 2.646, "mean_bond_length_angstrom": 2.534, "formation_energy_ev_per_atom": -0.075, "bulk_modulus_gpa": 18.385, "shear_modulus_gpa": 9.458, "failures": [], "structure_from_the_learned_potential": {"cubic_cell_side_angstrom": 13.924, "positions_angstrom": {"As": [[12.315, 10.164, 4.619], [10.882, 10.586, 9.854], [4.461, 4.927, 9.898], [8.313, 4.054, 0.797], [10.594, 6.129, 10.944], [12.3, 8.205, 7.712], [1.703, 10.268, 0.833], [6.74, 6.94, 8.576], [13.007, 5.649, 10.505], [10.379, 3.227, 6.629], [8.972, 5.853, 8.154], [10.502, 3.494, 13.693], [6.95, 10.861, 3.644], [5.315, 12.631, 11.118], [10.371, 3.685, 11.209], [9.683, 6.154, 4.17], [9.845, 7.954, 7.266], [12.397, 4.674, 6.43], [5.268, 1.195, 11.205], [10.778, 11.316, 7.452], [13.809, 3.412, 4.775], [6.864, 12.358, 13.077], [8.921, 9.267, 9.171], [11.979, 6.591, 4.956], [13.206, 5.246, 3.208], [8.637, 4.805, 5.959], [10.565, 2.126, 4.471], [13.523, 6.102, 8.157], [8.338, 10.887, 7.391], [7.116, 12.492, 8.772]], "S": [[9.062, 11.342, 4.362], [7.111, 8.751, 4.381], [6.449, 5.991, 10.589], [12.317, 8.869, 9.89], [4.868, 1.731, 4.198], [5.206, 9.557, 10.492], [5.534, 1.835, 9.093], [8.371, 11.414, 11.705], [1.39, 9.693, 11.15], [0.472, 0.859, 6.806], [8.032, 0.896, 6.144], [1.837, 6.416, 5.205], [13.859, 11.289, 7.732], [3.496, 12.232, 8.496], [3.732, 8.884, 3.273], [1.966, 1.255, 10.364], [6.818, 3.559, 13.095], [12.193, 12.42, 4.314], [4.409, 1.092, 0.604], [8.332, 6.251, 0.357], [0.624, 10.228, 4.128], [10.206, 8.916, 13.156], [7.586, 0.465, 2.344], [3.439, 12.408, 12.457], [13.515, 2.764, 12.562]], "Sb": [[12.816, 2.969, 10.23], [13.293, 13.557, 8.525], [4.432, 3.554, 1.018], [9.611, 9.678, 1.481], [1.904, 5.527, 12.522], [3.97, 7.612, 5.499], [1.597, 7.811, 1.827], [0.091, 12.01, 2.367], [5.831, 7.646, 2.508], [1.51, 1.259, 1.02], [10.815, 4.137, 2.79], [7.777, 1.507, 12.157], [3.385, 9.787, 12.645], [5.307, 10.563, 8.103], [5.858, 0.094, 6.954], [2.446, 4.07, 5.319], [7.634, 2.25, 4.134], [13.64, 9.884, 13.003], [10.822, 6.479, 13.688], [2.724, 1.392, 8.034], [11.932, 1.0, 13.3], [7.328, 9.137, 11.771], [2.036, 11.478, 6.457], [9.971, 13.254, 3.071], [1.52, 12.692, 10.761], [5.043, 13.795, 2.73]], "Se": [[10.186, 12.102, 0.75], [2.836, 6.672, 10.361], [8.636, 2.644, 9.98], [5.471, 5.566, 3.851], [2.4, 9.066, 7.217], [6.189, 10.252, 0.117], [3.538, 3.478, 12.495], [10.831, 13.675, 7.712], [1.898, 13.731, 3.193], [5.387, 11.808, 5.23], [13.731, 7.308, 13.61], [0.051, 12.941, 12.906], [1.953, 3.62, 2.068], [3.5, 6.866, 0.243], [12.769, 1.231, 1.78], [2.112, 3.91, 8.018], [5.087, 5.485, 7.584], [12.001, 9.101, 2.409]]}}, "structure_relaxed_by_dft": {"cubic_cell_side_angstrom": 14.002, "positions_angstrom": {"As": [[12.468, 10.299, 4.596], [10.853, 10.72, 9.81], [4.576, 4.979, 9.931], [8.076, 4.167, 1.024], [10.479, 5.924, 11.117], [12.403, 8.325, 7.817], [1.811, 10.279, 0.795], [6.834, 6.981, 8.596], [12.943, 5.729, 10.666], [10.387, 3.27, 6.684], [9.115, 5.946, 8.16], [10.35, 3.444, 0.441], [7.087, 10.954, 3.576], [5.319, 12.676, 11.23], [10.417, 3.453, 11.395], [9.76, 6.15, 4.159], [9.956, 8.042, 7.251], [12.434, 4.77, 6.554], [5.295, 1.18, 11.297], [10.784, 11.397, 7.366], [13.873, 3.445, 4.965], [6.795, 12.4, 13.216], [8.933, 9.346, 9.112], [12.066, 6.618, 4.97], [13.335, 5.21, 3.28], [8.683, 4.863, 5.978], [10.729, 2.053, 4.631], [13.567, 6.181, 8.312], [8.333, 10.987, 7.333], [7.151, 12.577, 8.777]], "S": [[9.127, 11.534, 4.38], [7.219, 8.855, 4.365], [6.578, 6.017, 10.616], [12.254, 8.977, 9.985], [4.953, 1.768, 4.063], [5.294, 9.533, 10.451], [5.474, 1.762, 9.153], [8.368, 11.545, 11.819], [1.273, 9.669, 11.185], [0.513, 0.842, 6.85], [8.002, 0.884, 6.114], [1.876, 6.495, 5.373], [13.915, 11.396, 7.841], [3.484, 12.352, 8.618], [3.775, 8.973, 3.319], [1.986, 1.156, 10.426], [6.966, 3.572, 13.152], [12.343, 12.528, 4.255], [4.501, 1.152, 0.532], [8.21, 6.366, 0.405], [0.701, 10.322, 4.13], [10.147, 8.904, 13.253], [7.675, 0.562, 2.283], [3.369, 12.363, 12.456], [13.599, 2.801, 12.602]], "Sb": [[12.833, 3.09, 10.257], [13.273, 13.706, 8.532], [4.463, 3.64, 0.935], [9.692, 9.803, 1.471], [1.936, 5.581, 12.526], [4.042, 7.701, 5.538], [1.631, 7.827, 1.828], [0.208, 12.117, 2.36], [5.849, 7.758, 2.525], [1.673, 1.263, 0.911], [10.938, 4.033, 2.963], [7.851, 1.466, 12.198], [3.345, 9.713, 12.577], [5.29, 10.627, 8.23], [5.869, 0.009, 6.937], [2.422, 4.143, 5.572], [7.512, 2.257, 4.13], [13.711, 9.831, 13.157], [10.674, 6.348, 13.88], [2.813, 1.399, 8.132], [12.23, 0.872, 13.288], [7.452, 9.228, 11.901], [2.002, 11.617, 6.552], [10.031, 13.407, 3.004], [1.524, 12.693, 10.681], [5.121, 13.831, 2.609]], "Se": [[10.229, 12.235, 0.698], [2.93, 6.736, 10.386], [8.69, 2.544, 9.999], [5.414, 5.682, 3.878], [2.408, 9.189, 7.227], [6.137, 10.204, 0.084], [3.574, 3.539, 12.469], [10.828, 13.76, 7.565], [2.078, 13.83, 3.128], [5.458, 11.988, 5.067], [13.756, 7.292, 13.839], [0.079, 12.996, 12.952], [2.029, 3.582, 2.038], [3.526, 6.819, 0.256], [13.031, 1.173, 1.719], [2.102, 3.928, 8.222], [5.201, 5.482, 7.595], [12.115, 9.223, 2.377]]}}, "run_times": ["melt and quench on a learned NEP in LAMMPS, and an anneal on PET-MAD-S 1.6, 6 runs (99 to 101 atoms): 1,180 to 1,741 s each on 4 vCPUs (AMD EPYC).", "r²SCAN+rVV10 relaxation in VASP, 6 runs (99 to 101 atoms): 546 to 2,107 s each on 16 vCPUs (AMD EPYC).", "r²SCAN response to a field in VASP, 3 runs (99 to 101 atoms): 2,038 to 9,328 s each on 16 vCPUs (AMD EPYC, Intel Xeon).", "r²SCAN+rVV10 force constants in VASP, with no result: 247 s on 16 vCPUs (AMD EPYC).", "r²SCAN+rVV10 elastic constants in VASP, with no result: 228 s on 16 vCPUs (AMD EPYC).", "HSE06 levels in VASP, 4 runs (99 to 101 atoms): 142 to 198 s each on 16 vCPUs (AMD EPYC).", "r²SCAN optical spectrum in VASP, 4 runs (99 to 101 atoms): 413 to 1,101 s each on 16 vCPUs (AMD EPYC, Intel Xeon).", "r²SCAN+rVV10 elastic constants in VASP, 5 runs (99 to 101 atoms): 720 to 1,251 s each on 16 vCPUs (AMD EPYC, Intel Xeon).", "r²SCAN response to a field in VASP, with no result: 101 s on 16 vCPUs (AMD EPYC).", "r²SCAN+rVV10 force constants in VASP (101 atoms): 829 s on 16 vCPUs (AMD EPYC)."]}